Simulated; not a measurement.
{"title": "Selective deposition: RuO₄ [ruthenium tetroxide] on a layer of the inhibitor tBuCOOH [pivalic acid] on bare Cu(111)", "layer": {"each_molecule_binds_by": "tBuCOOH → C₅H₉O₂* + ½ H₂", "molecules_in_the_full_cell": 5, "molecules_per_nm2": 3.4, "note": "The layer is taken as given here, whether or not it would form and last at a process's temperature."}, "notation": "A star marks what is bound to the surface, and an inhibitor's group is written as its formula in square brackets.", "series": [{"series": "Selective deposition: RuO₄ [ruthenium tetroxide] on a layer of tBuCOOH [pivalic acid] on each surface", "what_changes": "the surface"}, {"series": "Selective deposition: each precursor on a layer of tBuCOOH [pivalic acid] on bare Cu(111)", "what_changes": "the precursor"}, {"series": "Selective deposition: RuO₄ [ruthenium tetroxide] on a layer of each inhibitor on bare Cu(111)", "what_changes": "the inhibitor"}], "method": {"slab": "The slab was cut from the bulk crystal, with 4 atomic layers. The lowest 2 are held at the bulk's places. Its pattern was then repeated in a wider cell. Learned potentials proposed the layer's packing. For this record DFT relaxed all but the 54 held atoms of the slab's 188 (Cu₁₀₈C₂₅H₄₅O₁₀), in a periodic cell of 13.08 by 13.08 Å at 120° (1.48 nm²) that is 25 Å high. Those atoms and that height are the full layer's.", "dft": "Plane-wave PAW DFT, with a cutoff of 540 eV (around which the plane waves fade out), a 2×2 mesh of k-points shifted from Γ by 0.5 and 0.5 of a step, Gaussian smearing of 0.2 eV and a dipole correction. Each gas is one molecule in a box, at the same cutoff. Structures were converged on r²SCAN+rVV10's own forces, to 0.05 eV/Å, or at worst 0.1, unless a doubt says otherwise, by our optimiser, in which a learned potential only chooses the next point. Each energy is then a single point with a search for lower electronic states, magnetic ones included. The values in optB88-vdW and rev-vdW-DF2 are such single points on r²SCAN+rVV10's structures, and not those methods' own minima or saddles.", "search": "The structures were proposed by the potential PET-MAD (PET-MAD-S 1.6, learned from r²SCAN without spin), with D3(BJ) added. For binding, the whole precursor was dropped on the layer from up to 30 starts, and the lowest were briefly annealed with the layer. A reaction's own start counts as bound too, unless the potential's way in to it has a hump that would hinder it. A lower start behind such a hump is noted, or listed as a reaction if it binds by over 1.8 eV. Each search's energies count from the lowest, in DFT, of a few forms of the layer alone, among them any lower one that it had itself made. These reactions were searched, unless a note says otherwise: the sort that is fastest on the clean face and up to two others, at the roomiest places that the layer leaves, and the likeliest of a few sorts of attack on the inhibitor. For each, the precursor was lowered into the layer from up to 30 starts, held with its bonds half made, and annealed. The lowest structures were climbed to saddles, or scanned along those bonds. Where the top was low, the precursor was also drawn back out by stages, to look for a higher point on its way in. DFT then converged the best path's top and its products, but didn't follow the path between them. A saddle has a negative curvature in DFT along the reacting bonds, and may have soft unstable motions besides. Where none was reached, the top is a structure that springs held, without the springs' energy, which can lie above or below the true saddle. Where the way in has a top too, the values are for the one whose free energy at 500 K is estimated to be higher, and each rate takes whichever is higher by its own method and temperature. A second learned potential also annealed some of the best structures, and its structure is used where DFT found that clearly lower. A lower pose or path, or another reaction altogether, may exist.", "warnings": "The optimiser's points go through the program's interface for dynamics, which can warn of a trajectory's energy whenever the search jumps to an unrelated structure. A real change of electronic state at a given structure shows against its single point, and is then listed as a doubt.", "states": "All of these are r²SCAN+rVV10's, unless a key names another method. An atom's number is its place in the cell, and a bonded neighbour is any atom within about 1.3 times the sum of the covalent radii, which at a saddle can be a mere contact. Energies count from the surface before the step, with any arriving gas far away. Atoms' moments are Hirshfeld's. The dipole is the whole cell's, and is positive where its positive end is on top. The room above a site is the mean distance to the inhibitors' nearest heavy atom from points 1.5, 3 and 4.5 Å above it, each counted up to 6 Å. Positions are those of the precursor and the atoms that hold it, with the vacuum along +z.", "rates": "Rates are by transition-state theory, from each named method's energies on r²SCAN+rVV10's structures, with a value for each temperature. The spread is the range of the methods' logarithms. rev-vdW-DF2 and optB88-vdW are close kin, so their agreement shows little. Gases are ideal, with their translation, rigid rotation, symmetry number and spin. Vibrations from the clean face are r²SCAN+rVV10's harmonic ones for the same sort of state without the inhibitor, so they leave out any entropy that crowding takes. Estimated vibrations come from a rule of ours, which turns a gas's rigid motions into soft vibrations and is fitted to calculated ones, so their prefactors are only typical ones. On 919 calculated states, most of them outside that fit, it misses the free energy's thermal part by 12% on average (about 13-fold in a rate at 280 °C), and by far more with bulky ligands, so it's shifted to match a like calculated state where there is one. Every site is taken to cover 0.2 nm², to match the calculated one, to ignore its neighbours and to trap each molecule that strikes it while it's empty. Desorption follows from that by detailed balance. “At once” marks a constant over kT/h, about 10¹³ s⁻¹, where this theory fails and no spread is given. A reaction's rate is how fast an unreacted site is converted for good, if that were its only reaction. A product can fall back until its by-product leaves, or until a further step uses it up, which is assumed to take a second. Only the time that a site spends unreacted is counted, so a rate can exceed that step's. The rate includes the wait for a molecule, so it can't exceed the collisions, and methods that all reach that limit may still differ on the barrier. Tunnelling, other conformers and a weakly bound molecule's free gliding are left out, so the spread isn't the whole error. These are single steps on an ideal face, and not rates of growth."}, "known_errors": ["This method's transition states missed our check against measurements: r²SCAN+rVV10 put 18 of 19, mostly of small molecules on silicon and metals, lower against the gas than experiments do, and was off by 0.38 eV on average (76% of their mean size, or 3.7 decades in a rate at 250 °C), and rev-vdW-DF2 by 0.30 eV (59%). A second check judged r²SCAN+rVV10's mean errors by pass marks that we fixed beforehand. Its measurements are mostly of small molecules, and its desorptions mostly of weakly bound ones, near 200 K. The 55 free-energy barriers to desorption from metals were 22% off, mostly too high, which passes, but is no better than guessing one value for all (rev-vdW-DF2 was 30% off, mostly too low, and misses). Without Au and Ag r²SCAN+rVV10's error is 32%, which would miss. The 31 on bare oxides and graphite were 18% off, which passes (rev-vdW-DF2 was 29% off, and misses). The 20 prefactors of desorption were 1.5 decades off, mostly too high, which only just passes, but is no better than guessing one value for all. The 16 free-energy barriers to a first reaction on metals were 26% off, mostly too low, which misses (rev-vdW-DF2 was 26% off, mostly too low, and misses). The 14 free-energy barriers to a layer's decomposition on metals were 51% off, mostly too high, which misses, and is no better than guessing one value for all (rev-vdW-DF2 was 50% off, and misses). The worst was four times too high, in a perfect layer that left its fragments no free site, and 3 more layers gave no value. The 10 chances that a precursor reacts at a collision were 4.2 decades off, too high in 8, which misses, and is no better than guessing one value for all (rev-vdW-DF2 was 4.0 decades off, too high in 8, and misses). About half of those references are our estimates from the dose that saturates a face, whereas the calculation is for its best site. The 12 chances that H₂ or CH₄ reacts at a collision with a metal were 1.6 decades off, too high in 12, which passes (rev-vdW-DF2 was 1.0 decades off, too high in 10, and passes). The 43 full layers' densities were 27% off, which misses. On metals the outcome was right for 42 of 43 molecules that react on heating, and 18 of 27 that leave whole, which misses. Another 5 of its slowest cases hadn't ended. No rate was checked for a precursor of Mo, Ru or Hf, on a native oxide, or for any precursor on a layer.", "The layer is one packing in a small periodic cell, on an ideal slab, and a missing molecule repeats in every cell. A real layer has a range of gaps, and boundaries and dirt, and can spread aside to make room. A co-reactant can also change it, as by hydrolysing a silane's remaining ligands. So these numbers don't say whether a real film grows. No barrier in a layer has been checked against a measurement.", "Forty cases on layers were searched again, from another seed and with twice the effort. In r²SCAN+rVV10, 76 bound states moved by 0.06 eV on average (5% of the binding), and three were lower by 0.2 to 0.9 eV. 126 reactions' tops moved by 0.15 eV (13% of their mean distance from the gas's level): 12 were lower by 0.2 to 1.3 eV, and 14 higher by 0.2 to 1.0. So the fastest rate at 250 °C moved over a hundredfold on 17 of 75 faces. Both searches share their potentials and their rules for sites, and can miss the same path.", "Outside the rates, energies are electronic ones, extrapolated to no smearing, with no zero-point, thermal or entropy terms and no spin–orbit coupling. They hold for this slab and coverage, and the slab's size wasn't varied for this case.", "These are calculated steps on ideal slabs, and no forecast of whether or where a film grows, even where the methods agree. A rule that we built on such steps called 22 of 50 published cases of selective deposition rightly (44%), where always saying “no selectivity” gets 25."], "on_the_full_layer": {"the_layer_alone": {"room_above_the_roomiest_site_Å": 2.6, "work_function_eV": 4.08, "dipole_e_Å": 0.72}, "binding": {"doubts": ["Some of these results are doubtful; see the notes after them."], "value": {"quantity": "adsorption energy of the whole precursor, which is negative where it binds", "eV": {"r²SCAN+rVV10": -3.64, "optB88-vdW": -2.5, "rev-vdW-DF2": -2.31}, "agreement": "The slab's 3 methods with dispersion agree on the sign, and span 1.33 eV, or 37% of r²SCAN+rVV10's value."}, "held_by": "bonding of its O to the face's Cu and bonding of its Ru to the face's Cu", "shortest_distances_Å": {"its O to the face's Cu": 1.95}, "height_of_its_Ru_above_the_undisturbed_layer's_highest_heavy_atom_Å": -2.4, "bader_charge_of_the_bound_molecule_e": -2.02, "notes_on_the_results": {"doubts": ["The search moved inhibitors by up to 3.6 Å across the face, and the energies include that. No barrier to those moves was calculated, so the layer may block more than this shows."]}}, "reactions": [{"sort": "scission of its Ru–O bond", "equation": "RuO₄ → RuO₃* + O*"}], "not_searched": ["No further reaction was searched, since in the learned potential the precursor reacts freely with the face itself."], "note_on_the_rates": "The bound precursor hardly leaves at these temperatures, so its metal is taken up however slowly it then reacts.", "rates": {"celsius": [150, 250, 350], "gas_pressure_Pa": 10, "log10_collisions_with_a_site_per_second": [4.3, 4.3, 4.2], "the_whole_molecule": {"vibrations": "estimated", "entropy_of_adsorption_J_per_mol_K_at_250_C_and_1_bar": -172, "desorption": {"log10_prefactor_per_second_at_250_C": 17.0, "arrhenius_activation_energy_eV_at_250_C": {"r²SCAN+rVV10": 3.63, "rev-vdW-DF2": 2.29, "optB88-vdW": 2.48}, "log10_rate_constant_per_second": {"r²SCAN+rVV10": [-26.2, -17.9, -12.3], "rev-vdW-DF2": [-10.3, -5.1, -1.5], "optB88-vdW": [-12.6, -6.9, -3.1], "spread": [15.9, 12.8, 10.8]}}, "log10_share_of_sites_taken_if_it_did_not_react": {"r²SCAN+rVV10": [0.0, 0.0, 0.0], "rev-vdW-DF2": [0.0, 0.0, 0.0], "optB88-vdW": [0.0, 0.0, 0.0], "spread": [0.0, 0.0, 0.0]}}, "reactions": [{"equation": "RuO₄ → RuO₃* + O*"}]}}, "on_the_layer_with_one_molecule_missing": {"the_layer_alone": {"room_above_the_roomiest_site_Å": 4.0, "work_function_eV": 4.15, "dipole_e_Å": 0.68}, "binding": {"doubts": ["Some of these results are doubtful; see the notes after them."], "value": {"quantity": "adsorption energy of the whole precursor, which is negative where it binds", "eV": {"r²SCAN+rVV10": -4.1, "optB88-vdW": -3.21, "rev-vdW-DF2": -3.04}, "agreement": "The slab's 3 methods with dispersion agree on the sign, and span 1.06 eV, or 26% of r²SCAN+rVV10's value."}, "held_by": "bonding of its O to the face's Cu and bonding of its Ru to the face's Cu", "shortest_distances_Å": {"its O to the face's Cu": 1.96}, "height_of_its_Ru_above_the_undisturbed_layer's_highest_heavy_atom_Å": -2.4, "bader_charge_of_the_bound_molecule_e": -2.01, "notes_on_the_results": {"doubts": ["The search moved inhibitors by up to 2.3 Å across the face, and the energies include that. No barrier to those moves was calculated, so the layer may block more than this shows."]}}, "reactions": [{"sort": "scission of its Ru–O bond", "equation": "RuO₄ → RuO₃* + O*", "outcome": "DFT converged a saddle, which in the learned potential leads from the whole precursor to the products.", "doubts": ["Some of these results are doubtful; see the notes after them."], "values": [{"quantity": "energy of the saddle, from the layer and the gas apart", "eV": {"r²SCAN+rVV10": -3.23, "optB88-vdW": -2.3, "rev-vdW-DF2": -2.17}, "agreement": "The slab's 3 methods with dispersion agree on the sign, and span 1.06 eV, or 33% of r²SCAN+rVV10's value."}, {"quantity": "barrier, from the bound precursor to the saddle", "eV": {"r²SCAN+rVV10": 0.87, "optB88-vdW": 0.9, "rev-vdW-DF2": 0.87}, "agreement": "The slab's 3 methods with dispersion span 0.03 eV, or 3% of r²SCAN+rVV10's value."}, {"quantity": "that top less the same reaction's on the clean face, each from its own reactants apart, in its own cell and at its own best site, which needn't be the same one", "eV": {"r²SCAN+rVV10": -0.42, "optB88-vdW": -0.4, "rev-vdW-DF2": -0.37}, "agreement": "The slab's 3 methods with dispersion agree on the sign, and span 0.05 eV, or 12% of r²SCAN+rVV10's value."}, {"quantity": "reaction energy with all the products on the surface, from the layer and the gas apart", "eV": {"r²SCAN+rVV10": -3.44, "optB88-vdW": -2.47, "rev-vdW-DF2": -2.33}, "agreement": "The slab's 3 methods with dispersion agree on the sign, and span 1.11 eV, or 32% of r²SCAN+rVV10's value."}], "states": [{"state": "the reaction's top", "energy_eV": -3.23, "lengths_Å": {"Ru173–O175": 2.4, "Ru173–Cu99": 2.76, "O175–Cu106": 1.94}, "height_of_its_Ru_above_the_undisturbed_layer's_highest_heavy_atom_Å": -2.9, "bonded_neighbours_Å": {"Cu99": "O174 2.01, O177 2.23, 9 Cu at 2.45 to 2.68, Ru173 2.76", "Cu106": "O175 1.94, 9 Cu at 2.47 to 2.68", "Ru173": "O176 1.66, O174 1.89, O177 1.94, Cu108 2.45, Cu95 2.64, Cu99 2.76", "O175": "Cu107 1.91, Cu108 1.93, Cu106 1.94"}, "bader_charges_e": {"Cu99": 0.3, "Cu106": 0.28, "Ru173": 1.5, "O175": -1.02}, "moments_muB": {"cell": 1.12, "Cu99": 0.0, "Cu106": 0.0, "Ru173": 0.68, "O175": 0.03}, "work_function_eV": 4.54, "dipole_e_Å": 0.34}, {"state": "the products on the surface", "energy_eV": -3.44, "lengths_Å": {"Ru173–O175": 3.21, "Ru173–Cu99": 2.63, "O175–Cu106": 1.86}, "height_of_its_Ru_above_the_undisturbed_layer's_highest_heavy_atom_Å": -2.8, "bonded_neighbours_Å": {"Cu99": "O174 1.99, 9 Cu at 2.40 to 2.63, Ru173 2.63", "Cu106": "O175 1.86, 9 Cu at 2.44 to 2.69", "Ru173": "O176 1.68, O177 1.87, O174 1.89, Cu108 2.55, Cu99 2.63, Cu95 2.65", "O175": "Cu107 1.84, Cu106 1.86, Cu108 1.90"}, "bader_charges_e": {"Cu99": 0.2, "Cu106": 0.28, "Ru173": 1.39, "O175": -0.99}, "moments_muB": {"cell": 1.08, "Cu99": 0.01, "Cu106": 0.0, "Ru173": 0.68, "O175": 0.01}, "work_function_eV": 4.53, "dipole_e_Å": 0.35}], "positions_Å": {"the reaction's top": "Cu89 -5.81 5.01 12.17; Cu95 -3.65 8.85 12.16; Cu99 -3.59 6.18 12.12; Cu100 -1.49 7.52 12.25; Cu106 -8.02 8.85 12.28; Cu107 -8.01 6.24 12.22; Cu108 -5.83 7.60 11.90; Ru173 -4.85 7.58 14.14; O174 -4.80 5.75 13.67; O175 -7.11 7.49 13.34; O176 -5.38 8.47 15.44; O177 -2.99 7.73 13.61"}, "notes_on_the_results": {"doubts": ["The search moved inhibitors by up to 2.3 Å across the face, and the energies include that. No barrier to those moves was calculated, so the layer may block more than this shows."]}}], "not_searched": ["No further reaction was searched, since in the learned potential the precursor reacts freely with the face itself."], "note_on_the_rates": "The bound precursor hardly leaves at these temperatures, so its metal is taken up however slowly it then reacts.", "rates": {"celsius": [150, 250, 350], "gas_pressure_Pa": 10, "log10_collisions_with_a_site_per_second": [4.3, 4.3, 4.2], "the_whole_molecule": {"vibrations": "estimated", "entropy_of_adsorption_J_per_mol_K_at_250_C_and_1_bar": -172, "desorption": {"log10_prefactor_per_second_at_250_C": 17.0, "arrhenius_activation_energy_eV_at_250_C": {"r²SCAN+rVV10": 4.08, "rev-vdW-DF2": 3.03, "optB88-vdW": 3.19}, "log10_rate_constant_per_second": {"r²SCAN+rVV10": [-31.6, -22.3, -16.0], "rev-vdW-DF2": [-19.1, -12.1, -7.5], "optB88-vdW": [-21.0, -13.7, -8.8], "spread": [12.5, 10.2, 8.5]}}, "log10_share_of_sites_taken_if_it_did_not_react": {"r²SCAN+rVV10": [0.0, 0.0, 0.0], "rev-vdW-DF2": [0.0, 0.0, 0.0], "optB88-vdW": [0.0, 0.0, 0.0], "spread": [0.0, 0.0, 0.0]}}, "reactions": [{"equation": "RuO₄ → RuO₃* + O*", "note": "By r²SCAN+rVV10 at 150 °C its product mostly falls back, so its rate rests on the assumed further step, and would be higher if that is quicker, as when its parts move apart on the metal or one of them desorbs.", "vibrations": "from the clean face and estimated", "over_its_transition_state_from_the_bound_molecule": {"log10_prefactor_per_second_at_250_C": 13.2, "arrhenius_activation_energy_eV_at_250_C": {"r²SCAN+rVV10": 0.91, "rev-vdW-DF2": 0.92, "optB88-vdW": 0.95}, "log10_rate_constant_per_second": {"r²SCAN+rVV10": [2.3, 4.4, 5.8], "rev-vdW-DF2": [2.2, 4.3, 5.8], "optB88-vdW": [1.9, 4.0, 5.5], "spread": [0.4, 0.4, 0.3]}}, "log10_reverse_rate_constant_per_second": {"r²SCAN+rVV10": [10.0, 10.4, 10.8], "rev-vdW-DF2": [10.6, 10.9, 11.2], "optB88-vdW": [10.5, 10.9, 11.1], "spread": [0.6, 0.5, 0.4]}, "log10_rate_of_first_reaching_its_product_per_site_per_second": {"r²SCAN+rVV10": [2.3, 4.0, 4.2], "rev-vdW-DF2": [2.2, 4.0, 4.2], "optB88-vdW": [1.9, 3.8, 4.2], "spread": [0.4, 0.2, 0.0]}, "log10_rate_per_site_per_second": {"r²SCAN+rVV10": [-7.6, -6.0, -4.9], "rev-vdW-DF2": [-8.3, -6.6, -5.4], "optB88-vdW": [-8.6, -6.9, -5.6], "spread": [1.0, 0.9, 0.7]}}]}}, "run_times": ["annealing of the layer with the learned potential PET-MAD and D3(BJ), 2 runs (172 to 188 atoms): 456 to 484 s each on 16 vCPUs (AMD EPYC).", "search for the precursor's poses on the layer with the learned potential PET-MAD and D3(BJ), 2 runs (177 to 193 atoms): 816 to 913 s each on 16 vCPUs (AMD EPYC).", "search for the precursor's reaction in the layer with the learned potential PET-MAD and D3(BJ), 2 runs (177 to 193 atoms): 3,656 to 4,397 s each on 16 vCPUs (AMD EPYC, Intel Xeon).", "r²SCAN+rVV10 relaxation of a molecule in the DFT code, with the learned potential PET-MAD choosing the steps (5 atoms): 27 s on 8 vCPUs (AMD EPYC).", "r²SCAN+rVV10 single point of a molecule in the DFT code, with a search for lower electronic states (5 atoms): 35 s on 8 vCPUs (AMD EPYC).", "r²SCAN+rVV10 relaxation, with the learned potential PET-MAD choosing the steps, 10 runs (172 to 193 atoms): 153 to 2,477 s each on 16 vCPUs (AMD EPYC, Intel Xeon).", "anneals by molecular dynamics, and relaxations with a learned potential, and not DFT, 4 runs (177 to 193 atoms): 85 to 267 s each on one shared H100.", "r²SCAN+rVV10 single point, with a search for lower electronic states, 8 runs (172 to 193 atoms): 1,361 to 3,773 s each on 16 vCPUs (AMD EPYC, Intel Xeon).", "r²SCAN+rVV10 search for a saddle in the DFT code, with the learned potential PET-MAD choosing the steps, 4 runs (177 to 193 atoms): 603 to 3,115 s each on 16 vCPUs (AMD EPYC, Intel Xeon).", "r²SCAN+rVV10 search for a saddle in the DFT code, with the learned potential PET-MAD choosing the steps, 2 runs (177 to 193 atoms): 15,012 to 15,339 s each on 32 vCPUs (Intel Xeon).", "r²SCAN+rVV10 single point, with a search for lower electronic states, 4 runs (177 to 193 atoms): 569 to 1,243 s each on 32 vCPUs (AMD EPYC, Intel Xeon).", "r²SCAN+rVV10 relaxation, with the learned potential PET-MAD choosing the steps, 2 runs (177 to 193 atoms): 1,260 to 1,603 s each on 32 vCPUs (Intel Xeon).", "rev-vdW-DF2 single point, with a search for lower electronic states, 4 runs (172 to 193 atoms): 726 to 1,439 s each on 16 vCPUs (AMD EPYC, Intel Xeon).", "optB88-vdW single point, with a search for lower electronic states, 4 runs (172 to 193 atoms): 598 to 1,044 s each on 16 vCPUs (AMD EPYC, Intel Xeon).", "rev-vdW-DF2 single point of a molecule in the DFT code, with a search for lower electronic states (5 atoms): 14 s on 8 vCPUs (AMD EPYC).", "optB88-vdW single point of a molecule in the DFT code, with a search for lower electronic states (5 atoms): 13 s on 8 vCPUs (AMD EPYC).", "rev-vdW-DF2 single point, with a search for lower electronic states, 4 runs (177 to 193 atoms): 616 to 1,295 s each on 32 vCPUs (AMD EPYC, Intel Xeon).", "optB88-vdW single point, with a search for lower electronic states, 4 runs (177 to 193 atoms): 594 to 1,628 s each on 32 vCPUs (Intel Xeon)."]}